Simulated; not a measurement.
{"formula": "MoPt9Cu2", "space_group": "P4/mmm", "property": "electric field gradients and quadrupole couplings", "method": {"name": "r²SCAN", "program": "our DFT code", "known_error": "In our tests on 74 crystals, 83 quadrupole couplings of various elements lay typically 10% from the measured ones, and within 25% four times in five, though small ones can be far off."}, "notes": ["The gradients are for atoms at rest. Vzz is the tensor's principal value of largest size. A coupling is the size of eQVzz/h, for the isotope's tabulated quadrupole moment Q (Stone, IAEA, INDC(NDS)-0833, 2021). A site's number counts its element's sites in the structure's order. The gradients are calculated with harder PAW data than usual, which can change the gradients at elements other than Pt by about a tenth.", "Spin–orbit coupling is left out, which can move the gradients at and beside Pt. In our tests it moved some heavy elements' by next to nothing, and Bi's in Bi₂Se₃ by over half."], "caution": "Some of these results are doubtful; see the notes after them.", "values": {"sites": {"Mo": {"Vzz_1e21_V_per_m2": 2.22, "asymmetry": 0.0, "isotope": "95Mo", "quadrupole_coupling_size_MHz": 1.18, "highest_NQR_line_MHz": 0.354}, "Cu": {"Vzz_1e21_V_per_m2": 0.61, "asymmetry": 0.0, "isotope": "63Cu", "quadrupole_coupling_size_MHz": 3.23, "highest_NQR_line_MHz": 1.62}}}, "structure": {"cell": {"a": 3.889, "c": 11.642}, "sites": [["Mo", "1a", 0, 0, 0], ["Pt", "1c", 0.5, 0.5, 0], ["Pt", "2e", 0, 0.5, 0.5], ["Pt", "2h", 0.5, 0.5, 0.3345], ["Pt", "4i", 0, 0.5, 0.167], ["Cu", "2g", 0, 0, 0.3374]], "relaxed_in": "r²SCAN", "starting_structure": "a calculated one from the Alexandria database"}, "ground_state": {"method": "r²SCAN", "program": "our DFT code", "energy_above_hull_meV_per_atom": 30, "magnetic_order": "none"}, "notes_on_the_results": {"notes": ["At Pt2, a coarser mesh of k-points changes the gradient by 22%.", "At Pt3, a coarser mesh of k-points changes the gradient by 10%.", "At Pt4, a coarser mesh of k-points changes the gradient by 5%.", "By Löwdin's projections, Pt1's d orbitals hold 8.88 electrons, and dxy + dx²−y² − (dxz + dyz)/2 − dz² is −0.08, with z along the axis of Vzz; Pt2's d orbitals hold 8.99 electrons, and dxy + dx²−y² − (dxz + dyz)/2 − dz² is −0.06, with z along the axis of Vzz; Pt4's d orbitals hold 8.92 electrons, and dxy + dx²−y² − (dxz + dyz)/2 − dz² is +0.01, with z along the axis of Vzz. These counts move charge from anions to cations, so they compare only between sites with like neighbours, and to about 0.03 electron. A positive imbalance makes Vzz more positive, but uneven p orbitals, which aren't counted, often outweigh it.", "The gradient at Pt1, Pt2, Pt3 and Pt4 is what is left of large parts that cancel. In our repeats of gradients over 0.3 × 10²¹ V/m² that passed our other checks, our DFT code's and VASP's sizes differed by over a quarter at 3 of 36 sites of Pd and 12 of 55 of Pt.", "At Mo and Cu, a coarser mesh of k-points may change the gradient by up to a quarter, or by 0.04 × 10²¹ V/m² where it is small."]}, "run_times": {"this_property": ["Our DFT code, r²SCAN single point with electric field gradients (12 atoms, 1,024 k-points, 800 eV cutoff): 54 s on 16 vCPUs (Intel Xeon).", "Our DFT code, r²SCAN single point with electric field gradients (12 atoms, 486 k-points, 800 eV cutoff): 49 s on 4 vCPUs (AMD EPYC).", "Our DFT code, r²SCAN single point (12 atoms, 648 k-points): 35 s on 4 vCPUs (AMD EPYC).", "Together these used 20 vCPU-minutes."]}}